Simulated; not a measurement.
{"formula": "EuTaO4", "space_group": "C2/c", "property": "magnetic ordering temperature, exchange couplings and magnons", "method": {"name": "r²SCAN+U (U = 5.4 eV on Eu) linear response, with a classical Monte Carlo", "program": "The DFT code and UppASD 6.0.2", "known_error": "Our tests had too few crystals with such spins to give its error."}, "notes": ["These values belong to the calculated collinear order, which may well not be the real one, and another order would have others.", "The spins are turned slightly, with all the electrons free to relax, and the energy is mapped on E = −Σ J e·e over pairs of unit vectors, so a positive J favours parallel spins.", "The response is on a k-mesh of 128 points, with 132 empty bands and a smearing of 0.05 eV.", "The Curie–Weiss temperature is much rougher than an ordering temperature, and can have the wrong sign where couplings compete.", "With the same couplings, quantum spins S would have mean-field and Curie–Weiss temperatures (S + 1)/S times as large as these classical ones.", "The model leaves out the spins' dipolar energy, which matters where they order at a few kelvin.", "With a U the couplings and magnons may still be too strong. Classical spins order too low, which can hide that in the temperature.", "The values leave out spin–orbit coupling.", "The remaining notes are on the crystal's structure and ground state.", "r²SCAN puts Eu's filled 4f levels too high, which narrows the gap of a compound of divalent Eu or closes it, and its volume can be 5% too small. It also binds trivalent Eu too weakly, by about 0.6 eV for each Eu atom beyond its usual error, in our test against measurement.", "Beside the open 4f shell of trivalent Ce, Eu or Yb, the gap in r²SCAN usually opens at the 4f levels, and was 4 to 8 times too narrow in our tests on five oxides.", "r²SCAN can choose the wrong magnetic order, or give one to a crystal that really has none."], "caution": "Some of these results are doubtful; see the notes after them.", "structure": {"cell": {"a": 7.081, "b": 11.075, "c": 5.104, "beta": 130.32}, "sites": [["Eu", "4e", 0, 0.131, 0.25], ["Ta", "4e", 0, 0.6011, 0.25], ["O", "8f", 0.1551, 0.2904, 0.6639], ["O", "8f", 0.2373, 0.4695, 0.2049]], "relaxed_in": "r²SCAN", "starting_structure": "a calculated one from the Materials Project"}, "values": {"curie_temperature_K": null}, "ground_state": {"method": "r²SCAN", "program": "dft", "energy_above_hull_meV_per_atom": 0, "magnetic_order": "ferromagnetic", "kind_of_order_is_decided_in_this_method": false}, "notes_on_the_results": {"notes": ["None of the figures below is given as a value, since its Eu has the moment of the trivalent ion, whose real orbital moment cancels its spin, so that the real crystal may lack the model's spins on Eu.", "In this calculation it is an insulator. Its spins are Eu 6.00 μB, with what they induce around them.", "The chief couplings in meV, each with the first atom's number of such neighbours: Eu–Eu −0.04 (2 at 3.78 Å), −0.02 (2 at 3.86 Å).", "All of one atom's couplings add up to: Eu −0.13 meV. The model fades them out between 7 and 14 Å, and each sum is of the faded ones, though the chief couplings are given whole.", "Cooled in UppASD, the model ends in a spiral with a period of about 5.6 Å, 0.13 meV per spin below this order. In that state the Eu–Eu pairs at 3.78 Å that are parallel in this order have a mean cosine of −0.87, and the Eu–Eu pairs at 3.86 Å that are parallel in this order have a mean cosine of −1.00.", "In a classical Monte Carlo (UppASD) the cooled state orders at 0.24 K, against 0.50 K in mean field. That state isn't the collinear order that was calculated. Couplings from small turns may not hold so far from the calculated order, so they suggest only that turning some spins would lower it. The Curie–Weiss temperature is −0.49 K.", "In our tests this response put near neighbours' couplings up to about 4 meV too far in favour of the order that it started from. With couplings as weak as these, that can decide whether the order is stable, and raise its temperature and its magnons' energies and speeds.", "The remaining notes are on the crystal's structure and ground state.", "Its Eu has a moment of about 6 μB, which marks it as trivalent, or nearly so. The real trivalent ion has no moment in its ground state, since its orbital moment, which is left out here, cancels its spin. r²SCAN also puts its one empty majority-spin 4f level at or just above the Fermi level, which closes any real gap or makes it far too narrow.", "The magnetic order is undecided, since the lowest states are too close to rank with confidence.", "The gap depends on the order: in r²SCAN and on the same k-points, another state, with opposed spins and no net moment, has a gap that is 0.23 eV wider."]}, "run_times": {"this_property": ["r²SCAN+U single point (12 atoms, 96 k-points, spin-polarised, light settings): 24 s on 4 vCPUs (AMD EPYC).", "r²SCAN+U single point with exchange couplings (12 atoms, 128 k-points, spin-polarised): 2.8 min on 16 vCPUs (AMD EPYC).", "UppASD, classical Heisenberg Monte Carlo temperature scan with the model's ground state (2 spins and 150 couplings per cell, supercells of some thousands of spins): 32 s on 16 vCPUs (Intel Xeon).", "Together these used 55 vCPU-minutes."]}}